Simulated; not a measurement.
{"formula": "CuAl(SO4)2Cl·14H2O", "space_group": "P-1", "property": "magnetic ordering temperature, exchange couplings and magnons", "method": {"name": "r²SCAN+U+rVV10 (U = 3 eV on Cu) fit to collinear orders' energies, with a classical Monte Carlo", "program": "The DFT code and UppASD 6.0.2", "known_error": "Our tests had too few crystals with such spins to give its error."}, "notes": ["These values belong to the calculated collinear order, which may well not be the real one, and another order would have others.", "The couplings are from the energies of collinear orders, with the relaxed crystal held. 14 runs were made, in cells of up to 110 atoms. The k-meshes have 12 to 16 points.", "Without a U, this fit gave KCuF₃ five times its measured temperature, so with spins on Cu its temperatures may be far too high.", "The model leaves out anisotropy, which can hold a collinear order against a small gain.", "The Curie–Weiss temperature is much rougher than an ordering temperature, and can have the wrong sign where couplings compete.", "A coupling's neighbours are the number of such pairs that an atom of its first site has, on average.", "With the same couplings, quantum spins S would have mean-field and Curie–Weiss temperatures (S + 1)/S times as large as these classical ones.", "With a U the couplings and magnons may still be too strong. Classical spins order too low, which can hide that in the temperature.", "The remaining notes are on the crystal's structure and ground state.", "In our tests on ten oxides and oxychlorides of divalent Cu, the gap in r²SCAN with a U missed measured ones by 0.4 eV on average, and was from 1.0 too narrow to 0.4 too wide.", "r²SCAN+U+rVV10 can choose the wrong magnetic order, or give one to a crystal that really has none."], "caution": "Some of these results are doubtful; see the notes after them.", "structure": {"cell": {"a": 6.181, "b": 6.256, "c": 13.044, "alpha": 82.85, "beta": 87.73, "gamma": 85.51}, "sites": [["Cu", "1a", 0, 0, 0], ["Al", "1f", 0.5, 0, 0.5], ["H", "2i", 0.004, 0.3882, 0.9016], ["H", "2i", 0.0386, 0.791, 0.8135], ["H", "2i", 0.0817, 1.0369, 0.7829], ["H", "2i", 0.126, 0.1928, 0.4699], ["H", "2i", 0.2101, 0.3518, 0.9723], ["H", "2i", 0.1718, 0.1911, 0.5901], ["H", "2i", 0.2738, 0.7019, 0.5937], ["H", "2i", 0.3561, 0.9944, 0.1061], ["H", "2i", 0.3509, 0.7861, 0.3666], ["H", "2i", 0.3638, 0.7855, 0.0432], ["H", "2i", 0.3821, 0.2768, 0.1809], ["H", "2i", 0.3882, 0.8593, 0.8216], ["H", "2i", 0.421, 0.0147, 0.3067], ["H", "2i", 0.4686, 0.3761, 0.3982], ["S", "2i", 0.0706, 0.5118, 0.3062], ["Cl", "1e", 0.5, 0.5, 0], ["O", "2i", 0.0206, 0.6654, 0.6228], ["O", "2i", 0.0759, 0.2896, 0.6968], ["O", "2i", 0.0694, 0.2984, 0.9615], ["O", "2i", 0.098, 0.4441, 0.201], ["O", "2i", 0.1182, 0.9093, 0.8321], ["O", "2i", 0.2167, 0.1228, 0.5273], ["O", "2i", 0.2864, 0.5513, 0.3434], ["O", "2i", 0.2893, 0.9264, 0.052], ["O", "2i", 0.4, 0.9293, 0.3761], ["O", "2i", 0.4229, 0.7324, 0.5681], ["O", "2i", 0.4539, 0.1323, 0.1943]], "relaxed_in": "r²SCAN+U+rVV10 (U = 3 eV on Cu)", "starting_structure": "a measured one from the Crystallography Open Database"}, "values": {"curie_temperature_K": null, "mean_field_temperature_K": null, "curie_weiss_temperature_K": -0.05, "model_keeps_the_order": false, "magnon_bandwidth_meV": null, "mean_spins_with_what_they_induce_μB": {"Cu": 1.0}, "chief_couplings": [{"pair": "Cu–Cu", "distance_Å": 6.18, "neighbours": 2, "J_meV": -0.01}, {"pair": "Cu–Cu", "distance_Å": 6.26, "neighbours": 2, "J_meV": 0.02}, {"pair": "Cu–Cu", "distance_Å": 8.44, "neighbours": 2, "J_meV": -0.02}]}, "ground_state": {"method": "r²SCAN+U+rVV10", "program": "dft", "energy_above_hull_meV_per_atom": 1, "magnetic_order": "ferromagnetic", "kind_of_order_is_decided_in_this_method": false}, "notes_on_the_results": {"notes": ["They are fitted to E = −Σ J e·e over pairs of unit vectors, so a positive J favours parallel spins. There are 4 couplings, out to 13.0 Å, which take in those of longer bonds. Of the couplings, 1 is too small to tell from none, and taken as none. The fit has no separate term for one bond within that reach, at 9.13 Å, so its coupling is either missing or taken in by others. The fit misses the energies by 0.00 meV per spin, where those energies span 0.10 meV per spin. One of the orders lies 0.06 meV per spin below the calculated order.", "All of one atom's couplings add up to: Cu −0.01 meV.", "Cooled in UppASD, the model ends in a spiral or canted state, 0.06 meV per spin below this order. In that state the Cu–Cu pairs at 6.18 Å that are parallel in this order have a mean cosine of −1.00, and the Cu–Cu pairs at 8.44 Å that are parallel in this order have a mean cosine of −1.00.", "In a classical Monte Carlo (UppASD) the cooled state orders at 0.20 K, against 0.43 K in mean field. Since that state isn't the collinear order that was calculated, neither of its temperatures is given as a value. In one direction its order has next to no stiffness, since its layers or chains are hardly coupled or since couplings cancel, and a lone layer or chain of such spins never quite orders. So the Monte Carlo's figure is only an estimate: the temperature at which the order spreads across the finite sample that was simulated, or across one of its layers. Whether and where the real crystal orders would depend on its anisotropy and on quantum fluctuations, which are left out.", "The remaining notes are on the crystal's structure and ground state.", "The magnetic order is undecided, since the lowest states are too close to rank with confidence.", "The gap depends on the order: in r²SCAN+U+rVV10 and on the same k-points, another state, with opposed spins and no net moment, has a gap that is 0.06 eV wider."]}, "run_times": {"this_property": ["r²SCAN+U+rVV10 single point, 14 runs (110 atoms, spin-polarised): from 17 s to 31 s (both of those: 12 k-points) on 16 vCPUs, summing to 5.8 min.", "UppASD, classical Heisenberg Monte Carlo temperature scan with the model's ground state (1 spin and 3 couplings per cell, supercells of some thousands of spins): 35 s on 16 vCPUs (AMD EPYC).", "Together these used 1.7 vCPU-hours."]}}